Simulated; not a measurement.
{"formula": "La4BiSbTe2", "space_group": "P2/m", "property": "Bader charges", "method": {"name": "r²SCAN+rVV10, with Bader's analysis of the density", "program": "our DFT code", "known_error": "In our tests on over 100 crystals, our DFT code's and VASP's mean charges of an element differed by 0.01 e in the median, and by about 0.3 e at most, in perchlorates, where our DFT code's match a calculation with all the electrons."}, "notes": ["A Bader charge is not an oxidation state: in a salt it's usually smaller, and in an alloy it also counts how the atoms share the space.", "Our own script averages the atoms' charges, and gives any maximum of the density on a bond between two like atoms of a non-metal or metalloid to those atoms.", "Electrons between the atoms, as in an electride, count as an atom's unless the density has a maximum there.", "The values leave out spin–orbit coupling."], "values": {"mean_charges_e": {"La": 1.54, "Bi": -1.62, "Sb": -1.72, "Te": -1.42}, "mean_basin_volumes_Å3": {"La": 24.8, "Bi": 45.7, "Sb": 44.6, "Te": 44.0}}, "structure": {"cell": {"a": 7.965, "b": 4.617, "c": 8.007, "beta": 109.53}, "sites": [["La", "2m", 0.2438, 0, 0.7448], ["La", "2n", 0.246, 0.5, 0.2519], ["Bi", "1a", 0, 0, 0], ["Sb", "1f", 0, 0.5, 0.5], ["Te", "1e", 0.5, 0.5, 0], ["Te", "1g", 0.5, 0, 0.5]], "relaxed_in": "r²SCAN+rVV10", "starting_structure": "a calculated one from the Alexandria database"}, "ground_state": {"method": "r²SCAN+rVV10", "program": "our DFT code", "energy_above_hull_meV_per_atom": 2, "magnetic_order": "none"}, "run_times": {"this_property": ["Our DFT code, r²SCAN+rVV10 single point with Bader charges (8 atoms, 336 k-points): 20 s on 16 vCPUs (AMD EPYC)."]}}